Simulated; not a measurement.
{"formula": "Pt2Ge", "space_group": "P-62m", "property": "relaxed structure and ground state", "method": {"name": "OFR2", "program": "VASP 6.6.1", "in_general": "The crystal is relaxed with density functional theory in VASP, a plane-wave PAW code, using OFR2, a meta-GGA functional that takes the density's Laplacian in place of the orbitals' kinetic energy, with spin. DFT starts from a learned potential's guess (PET-MAD or PET-OMat) where that lies near the starting structure, and from the starting structure too where the guess goes far. A few collinear magnetic orders are tried wherever a moment survives, and the relaxation keeps the starting symmetry unless such an order lowers it. All this is at 0 K, for perfectly ordered crystals, without zero-point energy, spin–orbit coupling, a Hubbard U or long-range dispersion forces. VASP gives the energies, forces and stresses, and our own optimiser moves the atoms and the cell, with the stress corrected for the finite cutoff. In our tests 14 of 17 magnets with up to four atoms gave a result, for 4 to 38 core-hours each, and most larger ones hadn't after three hours on 16 CPUs. Its stress missed its energy's slope by enough to move the volumes of elemental H, Mn and Fe by 4 to 5%, and its forces on Zr were noisy by up to 0.08 eV/Å. Two elements that it doesn't take here converged in it to energies that seem too low by over 0.1 eV per atom, and a compound could do the same.", "caveats": ["In our tests this functional took one or more elements, which it isn't run on, to energies that seem too low by over 0.1 eV per atom. A compound could do the same."]}, "structure": {"cell": {"a": 6.731, "c": 3.51}, "sites": [["Pt", "3f", 0.3755, 0, 0], ["Pt", "3g", 0.7139, 0, 0.5], ["Ge", "1a", 0, 0, 0], ["Ge", "2d", "1/3", "2/3", 0.5]], "relaxed_in": "OFR2", "starting_structure": "a calculated one from the Materials Project", "before_relaxation": {"space_group": "P-62m", "cell": {"a": 6.744, "c": 3.541}, "sites": [["Pt", "3f", 0.3782, 0, 0], ["Pt", "3g", 0.7169, 0, 0.5], ["Ge", "1a", 0, 0, 0], ["Ge", "2d", "1/3", "2/3", 0.5]]}}, "values": {"volume_Å3_per_atom": 15.3, "density_g_per_cm3": 16.74, "formation_energy_eV_per_atom": -0.338, "band_gap_eV": 0.0, "magnetic_order": "none"}, "notes_on_the_results": {"notes": ["Relaxed Pt₂Ge: space group P-62m, 9 atoms in the primitive cell, 15.30 Å³ per atom, 16.74 g/cm³", "Neighbours: Pt1 has 5 Ge (1 at 2.53 and 4 at 2.75 Å) and 6 Pt at 2.88 Å. Pt2 has 4 Ge (2 at 2.42 and 2 at 2.61 Å) and 6 Pt at 2.88 Å. Ge1 has 9 Pt (3 at 2.53 and 6 at 2.61 Å) [tricapped trigonal prism]. Ge2 has 9 Pt (3 at 2.42 and 6 at 2.75 Å). The shortest Ge–Ge distance is 3.51 Å.", "Formation energy: −0.338 eV per atom, from fcc Pt (space group Fm-3m) and Ge (space group Fd-3m).", "Magnetism: no moments. No lower state came from starting with parallel spins.", "Band gap (OFR2): none, so it is a metal. Its electrons could fill whole bands, but these overlap the next by at least 1.31 eV. The density of states at the Fermi level, averaged over about 0.1 eV, is 0.19 per eV per atom."]}, "run_times": {"this_calculation": ["VASP, OFR2 single point, 3 runs (9 atoms, light settings): from 2.8 min (45 k-points, spin-polarised) to 3.0 min (225 k-points, spin-polarised) on 4 vCPUs, summing to 8.8 min.", "VASP, OFR2 single point (9 atoms, 432 k-points): 2.6 min on 16 vCPUs (AMD EPYC).", "The learned potential PET-OMat, finite-difference Hessian to precondition DFT's relaxation, 2 runs (9 atoms): 7 to 10 s each on 4 vCPUs.", "VASP, OFR2 relaxation, 2 runs (9 atoms): 5.1 min (225 k-points, 4 steps) and 6.4 min (432 k-points, 3 steps) on 16 vCPUs (AMD EPYC).", "VASP, OFR2 single point with band energies (9 atoms, 396 k-points, bands at 98 k-points): 2.4 min on 16 vCPUs (AMD EPYC).", "Together these used 5.0 vCPU-hours."]}}